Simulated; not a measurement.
{"formula": "CsAl2P5O16", "space_group": "Pc", "property": "electric field gradients and quadrupole couplings", "method": {"name": "r²SCAN", "program": "dft", "known_error": "In our tests on 74 crystals, 83 quadrupole couplings of various elements lay typically 10% from the measured ones, and within 25% four times in five, though small ones can be far off."}, "notes": ["The gradients are for atoms at rest. Vzz is the tensor's principal value of largest size. A coupling is the size of eQVzz/h, for the isotope's tabulated quadrupole moment Q (Stone, IAEA, INDC(NDS)-0833, 2021). A site's number counts its element's sites in the structure's order.", "The remaining notes are on the crystal's structure and ground state.", "The gap in r²SCAN is typically 20 to 30% too narrow, by our tests."], "values": {"sites": {"Cs": {"Vzz_1e21_V_per_m2": 5.43, "asymmetry": 0.64, "isotope": "133Cs", "quadrupole_coupling_size_MHz": 0.45, "highest_NQR_line_MHz": 0.092}, "Al1": {"Vzz_1e21_V_per_m2": 0.5, "asymmetry": 0.22, "Vzz_axis": "towards a neighbouring O", "isotope": "27Al", "quadrupole_coupling_size_MHz": 1.78, "highest_NQR_line_MHz": 0.528}, "Al2": {"Vzz_1e21_V_per_m2": -1.34, "asymmetry": 0.67, "Vzz_axis": "towards a neighbouring O", "isotope": "27Al", "quadrupole_coupling_size_MHz": 4.75, "highest_NQR_line_MHz": 1.33}, "P1": {"Vzz_1e21_V_per_m2": -6.16, "asymmetry": 0.74}, "P2": {"Vzz_1e21_V_per_m2": -6.49, "asymmetry": 0.57}, "P3": {"Vzz_1e21_V_per_m2": -6.38, "asymmetry": 0.8}, "P4": {"Vzz_1e21_V_per_m2": 6.47, "asymmetry": 0.11}, "P5": {"Vzz_1e21_V_per_m2": 6.64, "asymmetry": 0.14}, "O1": {"Vzz_1e21_V_per_m2": 9.75, "asymmetry": 0.3, "isotope": "17O", "quadrupole_coupling_size_MHz": 6.04, "highest_NQR_line_MHz": 1.78}, "O2": {"Vzz_1e21_V_per_m2": 8.82, "asymmetry": 0.36, "isotope": "17O", "quadrupole_coupling_size_MHz": 5.46, "highest_NQR_line_MHz": 1.6}, "O3": {"Vzz_1e21_V_per_m2": 9.43, "asymmetry": 0.17, "isotope": "17O", "quadrupole_coupling_size_MHz": 5.84, "highest_NQR_line_MHz": 1.74}, "O4": {"Vzz_1e21_V_per_m2": 9.43, "asymmetry": 0.28, "isotope": "17O", "quadrupole_coupling_size_MHz": 5.84, "highest_NQR_line_MHz": 1.72}, "O5": {"Vzz_1e21_V_per_m2": 9.55, "asymmetry": 0.13, "isotope": "17O", "quadrupole_coupling_size_MHz": 5.91, "highest_NQR_line_MHz": 1.77}, "O6": {"Vzz_1e21_V_per_m2": 13.1, "asymmetry": 0.4, "isotope": "17O", "quadrupole_coupling_size_MHz": 8.1, "highest_NQR_line_MHz": 2.36}, "O7": {"Vzz_1e21_V_per_m2": 13.1, "asymmetry": 0.51, "isotope": "17O", "quadrupole_coupling_size_MHz": 8.09, "highest_NQR_line_MHz": 2.32}, "O8": {"Vzz_1e21_V_per_m2": 12.7, "asymmetry": 0.56, "isotope": "17O", "quadrupole_coupling_size_MHz": 7.88, "highest_NQR_line_MHz": 2.24}, "O9": {"Vzz_1e21_V_per_m2": 10.2, "asymmetry": 0.05, "isotope": "17O", "quadrupole_coupling_size_MHz": 6.31, "highest_NQR_line_MHz": 1.89}, "O10": {"Vzz_1e21_V_per_m2": 12.8, "asymmetry": 0.5, "isotope": "17O", "quadrupole_coupling_size_MHz": 7.94, "highest_NQR_line_MHz": 2.28}, "O11": {"Vzz_1e21_V_per_m2": 10.3, "asymmetry": 0.23, "isotope": "17O", "quadrupole_coupling_size_MHz": 6.41, "highest_NQR_line_MHz": 1.9}, "O12": {"Vzz_1e21_V_per_m2": 9.9, "asymmetry": 0.17, "isotope": "17O", "quadrupole_coupling_size_MHz": 6.13, "highest_NQR_line_MHz": 1.83}, "O13": {"Vzz_1e21_V_per_m2": 9.48, "asymmetry": 0.4, "isotope": "17O", "quadrupole_coupling_size_MHz": 5.87, "highest_NQR_line_MHz": 1.71}, "O14": {"Vzz_1e21_V_per_m2": 10.8, "asymmetry": 0.05, "isotope": "17O", "quadrupole_coupling_size_MHz": 6.65, "highest_NQR_line_MHz": 2.0}, "O15": {"Vzz_1e21_V_per_m2": 9.91, "asymmetry": 0.22, "isotope": "17O", "quadrupole_coupling_size_MHz": 6.14, "highest_NQR_line_MHz": 1.82}, "O16": {"Vzz_1e21_V_per_m2": 10.3, "asymmetry": 0.2, "isotope": "17O", "quadrupole_coupling_size_MHz": 6.38, "highest_NQR_line_MHz": 1.9}}}, "structure": {"cell": {"a": 7.421, "b": 9.138, "c": 10.114, "beta": 112.45}, "sites": [["Cs", "2a", -0.0009, 0.1967, 0.0006], ["Al", "2a", 0.0663, 0.369, 0.6098], ["Al", "2a", 0.62, 0.1392, 0.2089], ["P", "2a", 0.384, 0.1431, 0.6176], ["P", "2a", 0.4249, 0.2972, 0.8759], ["P", "2a", 0.4765, 0.4539, 0.2373], ["P", "2a", 0.717, 0.127, 0.5421], ["P", "2a", 0.8741, 0.4161, 0.2741], ["O", "2a", 0.1837, 0.2058, 0.5536], ["O", "2a", 0.2072, 0.2991, 0.8053], ["O", "2a", 0.2993, 0.4817, 0.625], ["O", "2a", 0.3941, 0.0193, 0.1436], ["O", "2a", 0.4793, 0.2925, 0.2608], ["O", "2a", 0.5015, 0.1885, 0.5243], ["O", "2a", 0.5077, 0.2195, 0.7689], ["O", "2a", 0.5085, 0.4602, 0.8844], ["O", "2a", 0.5159, 0.2282, 0.0177], ["O", "2a", 0.6631, 0.5007, 0.7077], ["O", "2a", 0.6968, 0.0694, 0.3969], ["O", "2a", 0.7577, 0.0061, 0.6527], ["O", "2a", 0.8356, 0.2547, 0.2472], ["O", "2a", 0.853, 0.2548, 0.5951], ["O", "2a", 0.9562, 0.4539, 0.4309], ["O", "2a", 0.9854, 0.4748, 0.1893]], "relaxed_in": "r²SCAN", "starting_structure": "a guess, made by putting other elements into another crystal's structure, and relaxing or resizing it with learned potentials"}, "ground_state": {"method": "r²SCAN", "program": "dft", "energy_above_hull_meV_per_atom": 0, "magnetic_order": "none"}, "notes_on_the_results": {"notes": ["By Löwdin's projections, Al1's p orbital along the axis of Vzz holds 0.41 electrons, and the two across it 0.41 each on average; Al2's p orbital along the axis of Vzz holds 0.41 electrons, and the two across it 0.41 each on average. These counts move charge from anions to cations, so they compare only between sites with like neighbours, and to about 0.03 electron. In our tests an imbalance of under 0.2 electron followed the gradient poorly."]}, "run_times": {"this_property": ["r²SCAN single point with electric field gradients (48 atoms, 60 k-points): 26 s on 16 vCPUs (Intel Xeon).", "r²SCAN single point (48 atoms, 60 k-points): 49 s on 16 vCPUs (Intel Xeon).", "Together these used 20 vCPU-minutes."]}}